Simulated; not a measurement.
{"formula": "Zr2Fe7", "space_group": "C2/m", "property": "magnetic ground state among collinear orders", "method": {"name": "r²SCAN", "program": "dft", "known_error": "On metals of V to Ni other than oxides and halides in our tests, it told rightly whether a magnet has a net moment or is an antiferromagnet in 82 of 96, made strong magnets' net moments 14% too large on average, and gave moments to 13 of 22 that have no magnetic order. Its competing phases and elements may have used any of our builds. Put on one zero, their energies agreed within 0.13 meV per atom in nine of ten, but about one magnetic run in fifty ended in another state."}, "notes": ["The moments are spins alone, and a site's is that within a sphere whose radius is about 0.4 of its atom's shortest bond.", "A label such as Fe1 counts that element's sites, in the structure's order.", "Moments that are too large can reverse the polarisation's sign, as they do in iron.", "r²SCAN puts the magnetic metals Cr, Fe and Co too low in energy beside many of their compounds, so one that has been made can seem unstable, most of all where that element is among its competing phases.", "In our tests r²SCAN made most magnetic metals' net moments too large, a few by over half. A weak moment can be several times too large, and even a large one may not be real."], "caution": "Some of these results are doubtful; see the notes after them.", "structure": {"cell": {"a": 4.852, "b": 8.47, "c": 6.359, "beta": 105.22}, "sites": [["Zr", "4i", 0.4095, 0, 0.7403], ["Fe", "2a", 0, 0, 0], ["Fe", "4e", 0.25, 0.25, 0], ["Fe", "8j", 0.1186, 0.1666, 0.345]], "relaxed_in": "r²SCAN", "starting_structure": "a calculated one, made by putting other elements into a structure from the Materials Project or the Crystallography Open Database and relaxing it with the learned potential PET-OMat"}, "values": {"magnetic_order": "ferrimagnetic", "kind_of_order_is_decided_in_this_method": true, "net_moment_μB_per_formula_unit": 15.57, "magnetisation_T": 1.44, "site_moments_μB": {"Zr": -0.58, "Fe1": 2.48, "Fe2": 2.51, "Fe3": 2.75}, "spin_polarisation_at_fermi_level_percent": -16, "list_of_orders": [{"order": "parallel spins on Fe1, Fe2 and Fe3 with Zr opposed", "energy_meV_per_magnetic_atom": 0}, {"order": "spins opposed in none of the Fe2–Fe2 pairs at 2.43 Å, all of the Fe3–Fe3 pairs at 2.49 Å, all at 2.53 Å and none of the Fe2–Fe3 pairs at 2.54 Å", "energy_meV_per_magnetic_atom": 82}, {"order": "spins opposed in none of the Fe2–Fe2 pairs at 2.43 Å, none of the Fe3–Fe3 pairs at 2.49 Å, none at 2.53 Å and all of the Fe2–Fe3 pairs at 2.54 Å", "energy_meV_per_magnetic_atom": 230}, {"order": "spins opposed in all of the Fe2–Fe2 pairs at 2.43 Å, none of the Fe3–Fe3 pairs at 2.49 Å, all at 2.53 Å and half of the Fe2–Fe3 pairs at 2.54 Å", "energy_meV_per_magnetic_atom": 343}]}, "ground_state": {"method": "r²SCAN", "program": "dft", "energy_above_hull_meV_per_atom": 29}, "notes_on_the_results": {"notes": ["By their coarse meshes of k-points, the list's energies can be several meV off.", "The polarisation is averaged over about 0.1 eV, and is negative since it favours the minority spin.", "This is the lowest state found from 15 collinear starts. The list's distances and energies, per Fe, are from rougher runs with fewer k-points, on the structure relaxed from parallel spins. With the two compared states relaxed and with the full k-points, the best other state whose large spins aren't parallel lies 73 meV per Fe higher. The list leaves out further states, from +274 up."]}}